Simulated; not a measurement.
{"series": "added F, on bare Si₀.₅Ge₀.₅(100), with buckled dimers (p(2×2))", "what_changes": "the coverage", "about": "These values are gathered from the members' own records, and the series may have further members that aren't given here. A pair of members is compared in the methods that have both. The methods disagree on it if two put it in opposite orders, each by more than any stated margin, and it's otherwise too close to tell if one is within that margin. Signs are counted likewise. A percentage is null where the mean size is within the margin. Agreement between methods doesn't show that they're right.", "quantities": [{"quantity": "the mean energy of 1/2 F₂(g) → F(surface), in eV", "methods_and_checks": ["r²SCAN+rVV10, on the lowest structures that a search on learned potentials and DFT's relaxations found. A mean or a change counts from the starting surface. RPBE, rev-vdW-DF2 and HSE06 are single points on the r²SCAN+rVV10 structures and lattice, and of those only rev-vdW-DF2 has dispersion. The cell keeps the untreated lattice, so a modified layer can be strained. Energies have no zero-point, thermal or spin–orbit terms, and none is a barrier. Against measurements, r²SCAN+rVV10 overbound atoms on metals by a mean 12% of their bonds (28% for halogens), where RPBE erred by 5%, and its shifts of levels were off by 38%. Both missed our marks. No binding energy was checked on a semiconductor."], "members": [{"member": "1.6 per nm², or 1/4 for each (1×1) cell of the unreconstructed face", "note": "The added atoms lie on the surface, and break none of its back bonds.", "r²SCAN+rVV10": -4.62, "RPBE": -4.11, "rev-vdW-DF2": -4.33, "HSE06": -4.51}, {"member": "3.3 per nm², or 1/2 for each (1×1) cell of the unreconstructed face", "note": "The added atoms lie on the surface, and break none of its back bonds.", "r²SCAN+rVV10": -4.67, "RPBE": -4.17, "rev-vdW-DF2": -4.39, "HSE06": -4.57}, {"member": "4.9 per nm², or 3/4 for each (1×1) cell of the unreconstructed face", "note": "Back bonds broken in the cell: 9. Added atoms that lie beneath a neighbour: 0. Atoms other than H, N, O, S and halogens that lie over 1.2 Å from the starting places that they best match: 2 Ge (up to 4.1 Å) and 2 Si (up to 3.9 Å). New bonds among the surface's own atoms: 4 Ge–Ge, 2 Si–Si and 2 Ge–Si.", "r²SCAN+rVV10": -4.63, "RPBE": -4.11, "rev-vdW-DF2": -4.35, "HSE06": -4.52}, {"member": "6.5 per nm², or 1 for each (1×1) cell of the unreconstructed face", "note": "Back bonds broken in the cell: 12. Added atoms that lie beneath a neighbour: 0. Atoms other than H, N, O, S and halogens that lie over 1.2 Å from the starting places that they best match: 2 Ge (up to 5.1 Å) and 3 Si (up to 5.0 Å; 1 lifted by over 1.5 Å, and at most 2.6). New bonds among the surface's own atoms: 4 Ge–Ge, 3 Si–Si and 3 Ge–Si.", "r²SCAN+rVV10": -4.58, "RPBE": -4.11, "rev-vdW-DF2": -4.32, "HSE06": -4.46}, {"member": "8.2 per nm², or 5/4 for each (1×1) cell of the unreconstructed face", "note": "Back bonds broken in the cell: 12. Added atoms that lie beneath a neighbour: 0. Atoms other than H, N, O, S and halogens that lie over 1.2 Å from the starting places that they best match: 2 Ge (up to 5.1 Å) and 4 Si (up to 5.0 Å; 1 lifted by over 1.5 Å, and at most 2.6). New bonds among the surface's own atoms: 4 Ge–Ge, 2 Si–Si and 3 Ge–Si.", "r²SCAN+rVV10": -4.54, "RPBE": -4.04, "rev-vdW-DF2": -4.28, "HSE06": -4.4}, {"member": "9.8 per nm², or 3/2 for each (1×1) cell of the unreconstructed face", "note": "Back bonds broken in the cell: 12. Added atoms that lie beneath a neighbour: 0. Atoms other than H, N, O, S and halogens that lie over 1.2 Å from the starting places that they best match: 2 Ge (up to 5.1 Å) and 4 Si (up to 5.1 Å; 1 lifted by over 1.5 Å, and at most 2.7). New bonds among the surface's own atoms: 5 Ge–Ge, 1 Si–Si and 3 Ge–Si.", "r²SCAN+rVV10": -4.54, "RPBE": -4.04, "rev-vdW-DF2": -4.27, "HSE06": -4.41}, {"member": "13.1 per nm², or 2 for each (1×1) cell of the unreconstructed face", "note": "Back bonds broken in the cell: 13. Added atoms that lie beneath a neighbour: 0. Atoms other than H, N, O, S and halogens that lie over 1.2 Å from the starting places that they best match: 4 Ge (up to 5.1 Å) and 5 Si (up to 3.9 Å; 4 lifted by over 1.5 Å, and at most 3.5). With so many moved, another matching of the atoms could give far fewer broken and new bonds. New bonds among the surface's own atoms: 4 Ge–Si and 5 Ge–Ge.", "r²SCAN+rVV10": -4.48, "RPBE": -4.02, "rev-vdW-DF2": -4.21, "HSE06": -4.37}, {"member": "16.3 per nm², or 5/2 for each (1×1) cell of the unreconstructed face", "note": "Back bonds broken in the cell: 15. Added atoms that lie beneath a neighbour: 0. Atoms other than H, N, O, S and halogens that lie over 1.2 Å from the starting places that they best match: 3 Ge (up to 5.5 Å) and 5 Si (up to 4.3 Å; 5 lifted by over 1.5 Å, and at most 4.0). With so many moved, another matching of the atoms could give far fewer broken and new bonds. New bonds among the surface's own atoms: 3 Ge–Si and 6 Ge–Ge.", "r²SCAN+rVV10": -4.4, "RPBE": -3.91, "rev-vdW-DF2": -4.13, "HSE06": -4.27}], "agreement": {"margin": 0.03, "all methods": {"on_each_member's_sign": {"agree": 8, "disagree": 0}, "on_each_pair's_order": {"agree": 22, "disagree": 0, "too_close_to_tell": 6}}, "RPBE against r²SCAN+rVV10": {"on_each_member's_sign": {"agree": 8, "disagree": 0}, "on_each_pair's_order": {"agree": 22, "disagree": 0, "too_close_to_tell": 6}, "mean_difference": 0.494, "mean_absolute_difference_as_percent_of_the_mean_size": 10.8, "mean_absolute_difference_in_changes_between_members_as_percent_of_their_mean_size": 22.3}, "rev-vdW-DF2 against r²SCAN+rVV10": {"on_each_member's_sign": {"agree": 8, "disagree": 0}, "on_each_pair's_order": {"agree": 24, "disagree": 0, "too_close_to_tell": 4}, "mean_difference": 0.273, "mean_absolute_difference_as_percent_of_the_mean_size": 6.0, "mean_absolute_difference_in_changes_between_members_as_percent_of_their_mean_size": 11.6}, "HSE06 against r²SCAN+rVV10": {"on_each_member's_sign": {"agree": 8, "disagree": 0}, "on_each_pair's_order": {"agree": 25, "disagree": 0, "too_close_to_tell": 3}, "mean_difference": 0.119, "mean_absolute_difference_as_percent_of_the_mean_size": 2.6, "mean_absolute_difference_in_changes_between_members_as_percent_of_their_mean_size": 15.4}}}, {"quantity": "the rise of the vacuum level over the slab's inside, in eV", "methods_and_checks": [{"for": ["1.6 per nm², or 1/4 for each (1×1) cell of the unreconstructed face", "3.3 per nm², or 1/2 for each (1×1) cell of the unreconstructed face"], "about": "r²SCAN+rVV10, on the lowest structures that a search on learned potentials and DFT's relaxations found. A mean or a change counts from the starting surface. RPBE, rev-vdW-DF2 and HSE06 are single points on the r²SCAN+rVV10 structures and lattice, and of those only rev-vdW-DF2 has dispersion. The cell keeps the untreated lattice, so a modified layer can be strained. Energies have no zero-point, thermal or spin–orbit terms, and none is a barrier. Against measurements, r²SCAN+rVV10 overbound atoms on metals by a mean 12% of their bonds (28% for halogens), where RPBE erred by 5%, and its shifts of levels were off by 38%. Both missed our marks. No binding energy was checked on a semiconductor."}, {"for": ["4.9 per nm², or 3/4 for each (1×1) cell of the unreconstructed face", "6.5 per nm², or 1 for each (1×1) cell of the unreconstructed face", "8.2 per nm², or 5/4 for each (1×1) cell of the unreconstructed face", "9.8 per nm², or 3/2 for each (1×1) cell of the unreconstructed face", "13.1 per nm², or 2 for each (1×1) cell of the unreconstructed face", "16.3 per nm², or 5/2 for each (1×1) cell of the unreconstructed face"], "about": "r²SCAN+rVV10, on the lowest structures that a search on learned potentials and DFT's relaxations found. A mean or a change counts from the starting surface. RPBE, rev-vdW-DF2 and HSE06 are single points on the r²SCAN+rVV10 structures and lattice, and of those only rev-vdW-DF2 has dispersion. The cell keeps the untreated lattice, so a modified layer can be strained. Energies have no zero-point, thermal or spin–orbit terms, and none is a barrier. Against measurements, r²SCAN+rVV10 overbound atoms on metals by a mean 12% of their bonds (28% for halogens), where RPBE erred by 5%, and its shifts of levels were off by 38%. Both missed our marks. No binding energy was checked on a semiconductor. A rebuilt layer's shift of levels depends on the structure that its search ended in, which all the methods share. In 76 such layers a second search moved it by a mean 22% (0.24 eV) in r²SCAN+rVV10, and by up to 2 eV, with a change of sign. It moved 78 plain overlayers' shifts by a mean 4%, and seven of those by 0.05 to 0.5 eV."}], "members": [{"member": "1.6 per nm², or 1/4 for each (1×1) cell of the unreconstructed face", "r²SCAN+rVV10": 0.35, "RPBE": 0.34, "rev-vdW-DF2": 0.36, "HSE06": 0.38}, {"member": "3.3 per nm², or 1/2 for each (1×1) cell of the unreconstructed face", "r²SCAN+rVV10": 0.71, "RPBE": 0.71, "rev-vdW-DF2": 0.74, "HSE06": 0.76}, {"member": "4.9 per nm², or 3/4 for each (1×1) cell of the unreconstructed face", "r²SCAN+rVV10": 0.63, "RPBE": 0.65, "rev-vdW-DF2": 0.67, "HSE06": 0.73}, {"member": "6.5 per nm², or 1 for each (1×1) cell of the unreconstructed face", "r²SCAN+rVV10": 0.89, "RPBE": 0.91, "rev-vdW-DF2": 0.96, "HSE06": 1.0}, {"member": "8.2 per nm², or 5/4 for each (1×1) cell of the unreconstructed face", "r²SCAN+rVV10": 0.86, "RPBE": 0.88, "rev-vdW-DF2": 0.93, "HSE06": 0.98}, {"member": "9.8 per nm², or 3/2 for each (1×1) cell of the unreconstructed face", "r²SCAN+rVV10": 0.94, "RPBE": 0.95, "rev-vdW-DF2": 1.01, "HSE06": 1.07}, {"member": "13.1 per nm², or 2 for each (1×1) cell of the unreconstructed face", "r²SCAN+rVV10": 1.14, "RPBE": 1.18, "rev-vdW-DF2": 1.24, "HSE06": 1.31}, {"member": "16.3 per nm², or 5/2 for each (1×1) cell of the unreconstructed face", "r²SCAN+rVV10": 1.14, "RPBE": 1.18, "rev-vdW-DF2": 1.25, "HSE06": 1.32}], "agreement": {"margin": 0.03, "all methods": {"on_each_member's_sign": {"agree": 8, "disagree": 0}, "on_each_pair's_order": {"agree": 25, "disagree": 0, "too_close_to_tell": 3}}, "RPBE against r²SCAN+rVV10": {"on_each_member's_sign": {"agree": 8, "disagree": 0}, "on_each_pair's_order": {"agree": 26, "disagree": 0, "too_close_to_tell": 2}, "mean_difference": 0.0175, "mean_absolute_difference_as_percent_of_the_mean_size": 2.4, "mean_absolute_difference_in_changes_between_members_as_percent_of_their_mean_size": 6.6}, "rev-vdW-DF2 against r²SCAN+rVV10": {"on_each_member's_sign": {"agree": 8, "disagree": 0}, "on_each_pair's_order": {"agree": 26, "disagree": 0, "too_close_to_tell": 2}, "mean_difference": 0.0625, "mean_absolute_difference_as_percent_of_the_mean_size": 7.5, "mean_absolute_difference_in_changes_between_members_as_percent_of_their_mean_size": 13.0}, "HSE06 against r²SCAN+rVV10": {"on_each_member's_sign": {"agree": 8, "disagree": 0}, "on_each_pair's_order": {"agree": 25, "disagree": 0, "too_close_to_tell": 3}, "mean_difference": 0.111, "mean_absolute_difference_as_percent_of_the_mean_size": 13.4, "mean_absolute_difference_in_changes_between_members_as_percent_of_their_mean_size": 19.9}}}, {"quantity": "the energy to take off SiF(g), in eV", "methods_and_checks": ["r²SCAN+rVV10. Each value is one local removal from the lowest structure that a search found, with ligands from within 5 Å. What stays behind was only relaxed, so a value is an upper bound, and can jump by several eV between members with the atom that was within reach and how well its hole heals. All the methods share those structures, so their agreement doesn't make such a jump a trend in etching. None has been checked against a measurement. RPBE, rev-vdW-DF2 and HSE06 are single points on the r²SCAN+rVV10 structures and lattice, and of those only rev-vdW-DF2 has dispersion. The cell keeps the untreated lattice, so a modified layer can be strained. Energies have no zero-point, thermal or spin–orbit terms, and none is a barrier."], "members": [{"member": "1.6 per nm², or 1/4 for each (1×1) cell of the unreconstructed face", "note": "Bonds cut: 3 Ge–Si. It had 1 of its 1 ligand already.", "r²SCAN+rVV10": 4.97, "RPBE": 3.93, "rev-vdW-DF2": 4.35, "HSE06": 4.71}, {"member": "3.3 per nm², or 1/2 for each (1×1) cell of the unreconstructed face", "note": "Bonds cut: 3 Ge–Si. It had 1 of its 1 ligand already. With the rest in its lowest known form it would be 4.52 eV in r²SCAN+rVV10. Its own record lists a doubt.", "r²SCAN+rVV10": 4.83, "RPBE": 3.74, "rev-vdW-DF2": 4.16, "HSE06": 4.6}], "agreement": {"margin": 0.03, "all methods": {"on_each_member's_sign": {"agree": 2, "disagree": 0}, "on_each_pair's_order": {"agree": 1, "disagree": 0}}, "RPBE against r²SCAN+rVV10": {"on_each_member's_sign": {"agree": 2, "disagree": 0}, "on_each_pair's_order": {"agree": 1, "disagree": 0}, "mean_difference": -1.06, "mean_absolute_difference_as_percent_of_the_mean_size": 21.7, "mean_absolute_difference_in_changes_between_members_as_percent_of_their_mean_size": 35.7}, "rev-vdW-DF2 against r²SCAN+rVV10": {"on_each_member's_sign": {"agree": 2, "disagree": 0}, "on_each_pair's_order": {"agree": 1, "disagree": 0}, "mean_difference": -0.645, "mean_absolute_difference_as_percent_of_the_mean_size": 13.2, "mean_absolute_difference_in_changes_between_members_as_percent_of_their_mean_size": 35.7}, "HSE06 against r²SCAN+rVV10": {"on_each_member's_sign": {"agree": 2, "disagree": 0}, "on_each_pair's_order": {"agree": 1, "disagree": 0}, "mean_difference": -0.245, "mean_absolute_difference_as_percent_of_the_mean_size": 5.0, "mean_absolute_difference_in_changes_between_members_as_percent_of_their_mean_size": 21.4}}}, {"quantity": "the mean energy of 1/2 F₂(g) → F(surface), with the RPA, in eV", "methods_and_checks": ["r²SCAN+rVV10, as for the other mean energy. The RPA is exact exchange and the random-phase approximation's correlation on PBEsol's orbitals, in the DFT code, as single points without spin on the r²SCAN+rVV10 structures, and rSE adds renormalised single excitations. The slabs have one shifted k-point, or 2×2 where that needed a large correction, and 10 Å or more of vacuum, and the response a cutoff of 200 eV, with the DFT code's own corrections for the mesh and that cutoff. A 2×2 mesh moved three such energies by at most 2%, and six with large corrections by 1 to 22% (about 0.02 eV at most). 400 eV moved three on Si(100) by about 1%. These values haven't been checked against measurements."], "members": [{"member": "1.6 per nm², or 1/4 for each (1×1) cell of the unreconstructed face", "r²SCAN+rVV10": -4.62, "RPA": -4.42, "RPA+rSE": -4.58}, {"member": "3.3 per nm², or 1/2 for each (1×1) cell of the unreconstructed face", "r²SCAN+rVV10": -4.67, "RPA": -4.45, "RPA+rSE": -4.62}, {"member": "4.9 per nm², or 3/4 for each (1×1) cell of the unreconstructed face", "r²SCAN+rVV10": -4.63, "RPA": -4.42, "RPA+rSE": -4.59}, {"member": "6.5 per nm², or 1 for each (1×1) cell of the unreconstructed face", "r²SCAN+rVV10": -4.58, "RPA": -4.36, "RPA+rSE": -4.47}, {"member": "8.2 per nm², or 5/4 for each (1×1) cell of the unreconstructed face", "r²SCAN+rVV10": -4.54, "RPA": -4.32, "RPA+rSE": -4.44}, {"member": "9.8 per nm², or 3/2 for each (1×1) cell of the unreconstructed face", "r²SCAN+rVV10": -4.54, "RPA": -4.33, "RPA+rSE": -4.46}, {"member": "13.1 per nm², or 2 for each (1×1) cell of the unreconstructed face", "r²SCAN+rVV10": -4.48, "RPA": -4.27, "RPA+rSE": -4.39}, {"member": "16.3 per nm², or 5/2 for each (1×1) cell of the unreconstructed face", "r²SCAN+rVV10": -4.4, "RPA": -4.2, "RPA+rSE": -4.32}], "agreement": {"margin": 0.03, "all methods": {"on_each_member's_sign": {"agree": 8, "disagree": 0}, "on_each_pair's_order": {"agree": 22, "disagree": 0, "too_close_to_tell": 6}}, "RPA against r²SCAN+rVV10": {"on_each_member's_sign": {"agree": 8, "disagree": 0}, "on_each_pair's_order": {"agree": 23, "disagree": 0, "too_close_to_tell": 5}, "mean_difference": 0.211, "mean_absolute_difference_as_percent_of_the_mean_size": 4.6, "mean_absolute_difference_in_changes_between_members_as_percent_of_their_mean_size": 9.2}, "RPA+rSE against r²SCAN+rVV10": {"on_each_member's_sign": {"agree": 8, "disagree": 0}, "on_each_pair's_order": {"agree": 23, "disagree": 0, "too_close_to_tell": 5}, "mean_difference": 0.0738, "mean_absolute_difference_as_percent_of_the_mean_size": 1.6, "mean_absolute_difference_in_changes_between_members_as_percent_of_their_mean_size": 31.2}}}, {"quantity": "the energy to take off GeF₄(g), in eV", "methods_and_checks": ["r²SCAN+rVV10. Each value is one local removal from the lowest structure that a search found, with ligands from within 5 Å. What stays behind was only relaxed, so a value is an upper bound, and can jump by several eV between members with the atom that was within reach and how well its hole heals. All the methods share those structures, so their agreement doesn't make such a jump a trend in etching. None has been checked against a measurement. RPBE, rev-vdW-DF2 and HSE06 are single points on the r²SCAN+rVV10 structures and lattice, and of those only rev-vdW-DF2 has dispersion. The cell keeps the untreated lattice, so a modified layer can be strained. Energies have no zero-point, thermal or spin–orbit terms, and none is a barrier."], "members": [{"member": "3.3 per nm², or 1/2 for each (1×1) cell of the unreconstructed face", "note": "Bonds cut: 1 Ge–Ge, 2 Ge–Si and 4 Si–F. It had none of its 4 ligands, and took 4 from other atoms. With the rest in its lowest known form it would be 7.63 eV in r²SCAN+rVV10.", "r²SCAN+rVV10": 7.97, "RPBE": 6.59, "rev-vdW-DF2": 7.37, "HSE06": 7.66}, {"member": "4.9 per nm², or 3/4 for each (1×1) cell of the unreconstructed face", "note": "Bonds cut: 3 Ge–Ge and 4 Si–F. It had none of its 4 ligands, and took 4 from other atoms. Its own record lists a doubt.", "r²SCAN+rVV10": 7.35, "RPBE": 6.14, "rev-vdW-DF2": 6.94, "HSE06": 7.08}, {"member": "6.5 per nm², or 1 for each (1×1) cell of the unreconstructed face", "note": "Bonds cut: 1 Ge–Ge, 3 Ge–Si and 4 Si–F. It had none of its 4 ligands, and took 4 from other atoms.", "r²SCAN+rVV10": 6.19, "RPBE": 5.23, "rev-vdW-DF2": 5.86, "HSE06": 5.86}, {"member": "8.2 per nm², or 5/4 for each (1×1) cell of the unreconstructed face", "note": "Bonds cut: 1 Ge–Ge, 3 Ge–Si and 4 Si–F. It had none of its 4 ligands, and took 4 from other atoms.", "r²SCAN+rVV10": 6.18, "RPBE": 5.14, "rev-vdW-DF2": 5.83, "HSE06": 5.8}, {"member": "9.8 per nm², or 3/2 for each (1×1) cell of the unreconstructed face", "note": "Bonds cut: 1 Ge–Ge, 3 Ge–Si and 4 Si–F. It had none of its 4 ligands, and took 4 from other atoms.", "r²SCAN+rVV10": 6.14, "RPBE": 4.95, "rev-vdW-DF2": 5.73, "HSE06": 5.67}, {"member": "13.1 per nm², or 2 for each (1×1) cell of the unreconstructed face", "note": "Bonds cut: 3 Ge–Si, 1 Ge–Ge and 4 Si–F. It had none of its 4 ligands, and took 4 from other atoms.", "r²SCAN+rVV10": 6.12, "RPBE": 5.02, "rev-vdW-DF2": 5.78, "HSE06": 5.67}, {"member": "16.3 per nm², or 5/2 for each (1×1) cell of the unreconstructed face", "note": "Bonds cut: 3 Ge–Ge, 1 Ge–Si and 4 Si–F. It had none of its 4 ligands, and took 4 from other atoms. With the rest in its lowest known form it would be 5.44 eV in r²SCAN+rVV10.", "r²SCAN+rVV10": 6.48, "RPBE": 5.45, "rev-vdW-DF2": 6.3, "HSE06": 6.05}], "agreement": {"margin": 0.03, "all methods": {"on_each_member's_sign": {"agree": 7, "disagree": 0}, "on_each_pair's_order": {"agree": 19, "disagree": 0, "too_close_to_tell": 2}}, "RPBE against r²SCAN+rVV10": {"on_each_member's_sign": {"agree": 7, "disagree": 0}, "on_each_pair's_order": {"agree": 19, "disagree": 0, "too_close_to_tell": 2}, "mean_difference": -1.13, "mean_absolute_difference_as_percent_of_the_mean_size": 17.0, "mean_absolute_difference_in_changes_between_members_as_percent_of_their_mean_size": 21.4}, "rev-vdW-DF2 against r²SCAN+rVV10": {"on_each_member's_sign": {"agree": 7, "disagree": 0}, "on_each_pair's_order": {"agree": 19, "disagree": 0, "too_close_to_tell": 2}, "mean_difference": -0.374, "mean_absolute_difference_as_percent_of_the_mean_size": 5.6, "mean_absolute_difference_in_changes_between_members_as_percent_of_their_mean_size": 18.0}, "HSE06 against r²SCAN+rVV10": {"on_each_member's_sign": {"agree": 7, "disagree": 0}, "on_each_pair's_order": {"agree": 19, "disagree": 0, "too_close_to_tell": 2}, "mean_difference": -0.377, "mean_absolute_difference_as_percent_of_the_mean_size": 5.7, "mean_absolute_difference_in_changes_between_members_as_percent_of_their_mean_size": 11.9}}}, {"quantity": "the energy to take off SiF₄(g), in eV", "methods_and_checks": ["r²SCAN+rVV10. Each value is one local removal from the lowest structure that a search found, with ligands from within 5 Å. What stays behind was only relaxed, so a value is an upper bound, and can jump by several eV between members with the atom that was within reach and how well its hole heals. All the methods share those structures, so their agreement doesn't make such a jump a trend in etching. None has been checked against a measurement. RPBE, rev-vdW-DF2 and HSE06 are single points on the r²SCAN+rVV10 structures and lattice, and of those only rev-vdW-DF2 has dispersion. The cell keeps the untreated lattice, so a modified layer can be strained. Energies have no zero-point, thermal or spin–orbit terms, and none is a barrier."], "members": [{"member": "4.9 per nm², or 3/4 for each (1×1) cell of the unreconstructed face", "note": "Bonds cut: 1 Si–Si, 1 Ge–Si and 2 Si–F. It had 2 of its 4 ligands, and took 2 from other atoms.", "r²SCAN+rVV10": 2.74, "RPBE": 1.7, "rev-vdW-DF2": 2.31, "HSE06": 2.45}, {"member": "6.5 per nm², or 1 for each (1×1) cell of the unreconstructed face", "note": "Bonds cut: 1 Ge–Si and 1 Si–F. It had 3 of its 4 ligands, and took 1 from other atoms.", "r²SCAN+rVV10": 1.7, "RPBE": 1.33, "rev-vdW-DF2": 1.69, "HSE06": 1.55}, {"member": "8.2 per nm², or 5/4 for each (1×1) cell of the unreconstructed face", "note": "Bonds cut: 1 Ge–Si and 1 Si–F. It had 3 of its 4 ligands, and took 1 from other atoms.", "r²SCAN+rVV10": 1.74, "RPBE": 1.07, "rev-vdW-DF2": 1.47, "HSE06": 1.45}, {"member": "9.8 per nm², or 3/2 for each (1×1) cell of the unreconstructed face", "note": "Bonds cut: 1 Ge–Si and 1 Si–F. It had 3 of its 4 ligands, and took 1 from other atoms. With the rest in its lowest known form it would be 1.59 eV in r²SCAN+rVV10.", "r²SCAN+rVV10": 2.12, "RPBE": 1.08, "rev-vdW-DF2": 1.68, "HSE06": 1.66}, {"member": "13.1 per nm², or 2 for each (1×1) cell of the unreconstructed face", "note": "Bonds cut: 1 Ge–Si and 1 Si–F. It had 3 of its 4 ligands, and took 1 from other atoms.", "r²SCAN+rVV10": 1.84, "RPBE": 1.17, "rev-vdW-DF2": 1.76, "HSE06": 1.48}, {"member": "16.3 per nm², or 5/2 for each (1×1) cell of the unreconstructed face", "note": "Bonds cut: 1 Ge–Si and 1 Si–F. It had 3 of its 4 ligands, and took 1 from other atoms.", "r²SCAN+rVV10": 1.05, "RPBE": 0.27, "rev-vdW-DF2": 0.65, "HSE06": 0.68}], "agreement": {"margin": 0.03, "all methods": {"on_each_member's_sign": {"agree": 6, "disagree": 0}, "on_each_pair's_order": {"agree": 9, "disagree": 4, "too_close_to_tell": 2}}, "RPBE against r²SCAN+rVV10": {"on_each_member's_sign": {"agree": 6, "disagree": 0}, "on_each_pair's_order": {"agree": 10, "disagree": 4, "too_close_to_tell": 1}, "mean_difference": -0.762, "mean_absolute_difference_as_percent_of_the_mean_size": 40.8, "mean_absolute_difference_in_changes_between_members_as_percent_of_their_mean_size": 46.6}, "rev-vdW-DF2 against r²SCAN+rVV10": {"on_each_member's_sign": {"agree": 6, "disagree": 0}, "on_each_pair's_order": {"agree": 12, "disagree": 2, "too_close_to_tell": 1}, "mean_difference": -0.272, "mean_absolute_difference_as_percent_of_the_mean_size": 14.6, "mean_absolute_difference_in_changes_between_members_as_percent_of_their_mean_size": 33.9}, "HSE06 against r²SCAN+rVV10": {"on_each_member's_sign": {"agree": 6, "disagree": 0}, "on_each_pair's_order": {"agree": 12, "disagree": 2, "too_close_to_tell": 1}, "mean_difference": -0.32, "mean_absolute_difference_as_percent_of_the_mean_size": 17.2, "mean_absolute_difference_in_changes_between_members_as_percent_of_their_mean_size": 19.0}}}, {"quantity": "the energy to take off SiF₃(g), in eV", "methods_and_checks": ["r²SCAN+rVV10. Each value is one local removal from the lowest structure that a search found, with ligands from within 5 Å. What stays behind was only relaxed, so a value is an upper bound, and can jump by several eV between members with the atom that was within reach and how well its hole heals. All the methods share those structures, so their agreement doesn't make such a jump a trend in etching. None has been checked against a measurement. RPBE, rev-vdW-DF2 and HSE06 are single points on the r²SCAN+rVV10 structures and lattice, and of those only rev-vdW-DF2 has dispersion. The cell keeps the untreated lattice, so a modified layer can be strained. Energies have no zero-point, thermal or spin–orbit terms, and none is a barrier."], "members": [{"member": "6.5 per nm², or 1 for each (1×1) cell of the unreconstructed face", "note": "Bonds cut: 1 Ge–Si. It had 3 of its 3 ligands already.", "r²SCAN+rVV10": 2.98, "RPBE": 2.47, "rev-vdW-DF2": 2.86, "HSE06": 2.83}, {"member": "8.2 per nm², or 5/4 for each (1×1) cell of the unreconstructed face", "note": "Bonds cut: 1 Ge–Si. It had 3 of its 3 ligands already.", "r²SCAN+rVV10": 2.99, "RPBE": 2.39, "rev-vdW-DF2": 2.84, "HSE06": 2.79}, {"member": "9.8 per nm², or 3/2 for each (1×1) cell of the unreconstructed face", "note": "Bonds cut: 1 Ge–Si. It had 3 of its 3 ligands already.", "r²SCAN+rVV10": 3.01, "RPBE": 2.3, "rev-vdW-DF2": 2.84, "HSE06": 2.75}, {"member": "13.1 per nm², or 2 for each (1×1) cell of the unreconstructed face", "note": "Bonds cut: 1 Ge–Si. It had 3 of its 3 ligands already.", "r²SCAN+rVV10": 3.03, "RPBE": 2.36, "rev-vdW-DF2": 2.86, "HSE06": 2.77}, {"member": "16.3 per nm², or 5/2 for each (1×1) cell of the unreconstructed face", "note": "Bonds cut: 1 Ge–Si. It had 3 of its 3 ligands already.", "r²SCAN+rVV10": 2.5, "RPBE": 1.67, "rev-vdW-DF2": 2.17, "HSE06": 2.21}], "agreement": {"margin": 0.03, "all methods": {"on_each_member's_sign": {"agree": 5, "disagree": 0}, "on_each_pair's_order": {"agree": 4, "disagree": 1, "too_close_to_tell": 5}}, "RPBE against r²SCAN+rVV10": {"on_each_member's_sign": {"agree": 5, "disagree": 0}, "on_each_pair's_order": {"agree": 4, "disagree": 1, "too_close_to_tell": 5}, "mean_difference": -0.664, "mean_absolute_difference_as_percent_of_the_mean_size": 22.9, "mean_absolute_difference_in_changes_between_members_as_percent_of_their_mean_size": 68.8}, "rev-vdW-DF2 against r²SCAN+rVV10": {"on_each_member's_sign": {"agree": 5, "disagree": 0}, "on_each_pair's_order": {"agree": 4, "disagree": 0, "too_close_to_tell": 6}, "mean_difference": -0.188, "mean_absolute_difference_as_percent_of_the_mean_size": 6.5, "mean_absolute_difference_in_changes_between_members_as_percent_of_their_mean_size": 40.4}, "HSE06 against r²SCAN+rVV10": {"on_each_member's_sign": {"agree": 5, "disagree": 0}, "on_each_pair's_order": {"agree": 4, "disagree": 1, "too_close_to_tell": 5}, "mean_difference": -0.232, "mean_absolute_difference_as_percent_of_the_mean_size": 8.0, "mean_absolute_difference_in_changes_between_members_as_percent_of_their_mean_size": 31.2}}}]}